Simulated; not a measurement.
{"formula": "SrZr4(AsO4)6", "space_group": "R-3", "property": "effective masses", "method": {"name": "r²SCAN without spin–orbit coupling or phonons, as the bare bands' conductivity masses, averaged over each edge's carriers at 300 K", "program": "The DFT code and BoltzTraP2 26.3.1"}, "notes": ["A carrier's mass is the harmonic mean over directions.", "The distance to the next band is the least at one k-point, among the states within 0.1 eV of the edge.", "A density-of-states mass gives the effective density of states at 300 K, and can lie under the conductivity mass where a band isn't parabolic.", "Coordinates of k are in the reciprocal axes of the conventional cell.", "The remaining notes are on the crystal's structure and ground state.", "The gap in r²SCAN is typically 20 to 30% too narrow, by our tests."], "caution": "Some of these results are doubtful; see the notes after them.", "values": {"electron_mass_mₑ": 3.7, "electron_masses_by_direction_mₑ": {"in the ab plane": 2.6, "along c": 29}, "electron_density_of_states_mass_mₑ": 7.9, "effective_density_of_conduction_states_at_300_K_per_cm3": 5.6e+20, "conduction_bottom_at": "near k = (0.69, −0.34, 0.06)", "distance_to_the_next_conduction_band_eV": 0.0, "hole_mass_mₑ": 29, "hole_masses_by_direction_mₑ": {"in the ab plane": 37, "along c": 21}, "hole_density_of_states_mass_mₑ": 23, "effective_density_of_valence_states_at_300_K_per_cm3": 2.8e+21, "valence_top_at": "zone-boundary point k = (0, 0.5, 1)", "distance_to_the_next_valence_band_eV": 0.0}, "structure": {"cell": {"a": 8.992, "c": 24.056}, "sites": [["Sr", "3a", 0, 0, 0], ["Zr", "6c", 0, 0, 0.1469], ["Zr", "6c", 0, 0, 0.3561], ["As", "18f", 0.0073, 0.287, 0.7477], ["O", "18f", 0.0131, 0.1811, 0.0862], ["O", "18f", 0.0019, 0.8111, 0.192], ["O", "18f", 0.0727, 0.2191, 0.4016], ["O", "18f", 0.0805, 0.216, 0.696]], "relaxed_in": "r²SCAN", "starting_structure": "a calculated one from the Materials Project"}, "ground_state": {"method": "r²SCAN", "program": "dft", "energy_above_hull_meV_per_atom": 0, "magnetic_order": "none"}, "notes_on_the_results": {"on_the_method": {"known_error": "We have no test on bands as narrow as its electrons' and holes', whose masses depend strongly on the functional, and whose real carriers often hop as small polarons."}}, "run_times": {"this_property": ["r²SCAN single point with band energies, 6 runs (35 atoms, 16 k-points): from 9 s (bands at 19 k-points) to 88 s (bands at 320 k-points) on 16 vCPUs (AMD EPYC), summing to 4.8 min.", "r²SCAN single point with band energies (35 atoms, 16 k-points, bands at 2 k-points): 13 s on 4 vCPUs (AMD EPYC).", "BoltzTraP2, band interpolation and Boltzmann transport (35 atoms, 17 bands, 443 irreducible k-points): 16 s on 4 vCPUs (AMD EPYC).", "Together these used 79 vCPU-minutes."]}}